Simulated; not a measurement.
{"formula": "YbBO3", "space_group": "R-3c", "property": "magnetic ordering temperature, exchange couplings and magnons", "method": {"name": "r²SCAN fit to collinear orders' energies, with a classical Monte Carlo", "program": "The DFT code and UppASD 6.0.2", "known_error": "Our tests had too few crystals with such spins to give its error."}, "notes": ["These values belong to the calculated collinear order, which may well not be the real one, and another order would have others.", "The couplings are from the energies of collinear orders, with the relaxed crystal held. 12 runs were made, in cells of up to 20 atoms. The k-meshes have 80 to 196 points. The order's distortion, which is averaged out of the structure, is left out of these runs too. It lowers the calculated order, so the model can understate that order's stability and its ordering temperature.", "The Curie–Weiss temperature is much rougher than an ordering temperature, and can have the wrong sign where couplings compete.", "With the same couplings, quantum spins S would have mean-field and Curie–Weiss temperatures (S + 1)/S times as large as these classical ones.", "The remaining notes are on the crystal's structure and ground state.", "The measured crystal that matches it was made under high pressure, and may be only metastable at normal pressure.", "A real form can lie above another if it is made at high pressure or temperature. DFT can also misrank two forms, as r²SCAN puts rutile above anatase, and hcp Co above bcc.", "r²SCAN binds trivalent Yb too weakly, by about 0.6 eV for each Yb atom beyond its usual error, and divalent YbCl₂ by 0.4, in our tests against measurement. It also puts Yb's filled 4f levels too high, which narrows the gap of a compound of divalent Yb or closes it.", "Beside the open 4f shell of trivalent Ce, Eu or Yb, the gap in r²SCAN usually opens at the 4f levels, and was 4 to 8 times too narrow in our tests on five oxides.", "r²SCAN can choose the wrong magnetic order, or give one to a crystal that really has none."], "caution": "Some of these results are doubtful; see the notes after them.", "values": {"neel_temperature_K": null}, "structure": {"cell": {"a": 4.923, "c": 16.308}, "sites": [["Yb", "6b", 0, 0, 0], ["B", "6a", 0, 0, 0.25], ["O", "18e", 0.2798, 0, 0.25]], "relaxed_in": "r²SCAN", "starting_structure": "a calculated one from the Materials Project"}, "ground_state": {"method": "r²SCAN", "program": "dft", "energy_above_hull_meV_per_atom": 35, "magnetic_order": "antiferromagnetic", "kind_of_order_is_decided_in_this_method": false}, "notes_on_the_results": {"notes": ["Those differ slightly, which adds to the error of any difference between the runs, and can by itself fail a check.", "The fit is too poor for any of the figures below to be given as a value. Such a misfit comes from couplings of more than two spins, from orbitals that are filled differently in different orders, or from longer couplings than could be fitted.", "They are fitted to E = −Σ J e·e over pairs of unit vectors, so a positive J favours parallel spins. There are 5 couplings, out to 7.9 Å, which take in those of longer bonds. Of the couplings, 3 are too small to tell from none, and taken as none. The fit misses the energies by 5.2 meV per spin, where those energies span 39 meV per spin. The spins are Yb 1.0 μB, by the orders' net moments. Spin–orbit coupling is left out, and the functional describes the f moments of Yb badly, so what follows may be far from the truth.", "The chief couplings in meV, each with the first atom's number of such neighbours and how their spins lie: Yb–Yb +5.27 (6 at 3.93 Å, 33% opposed), −3.60 (6 at 4.92 Å, 67% opposed).", "All of one atom's couplings add up to: Yb +17.7 meV. In such a sum each counts as positive where it favours this order. In the model, parallel spins lie 3.9 meV per spin above this order, with the structure held.", "Cooled in UppASD, the model ends in a spiral or canted state, 0.39 meV per spin below this order. That gain is 4.2% of the cooled state's energy. In that state the Yb–Yb pairs at 3.93 Å that are opposed in this order have a mean cosine of −0.22, and the Yb–Yb pairs at 4.92 Å that are opposed in this order have a mean cosine of −0.66. The gain is under twice what the fit misses its own energies by, so it doesn't show which state is really lower.", "In a classical Monte Carlo (UppASD) the cooled state orders at 26 K, against 72 K in mean field. That state isn't the collinear order that was calculated. In one direction the order has next to no stiffness, so the Monte Carlo's figure depends much on the shape of the sample that was simulated, and isn't given as a value. The Curie–Weiss temperature is +39 K for these classical spins.", "The remaining notes are on the crystal's structure and ground state.", "The crystal lies 35 meV per atom above another structure of this formula, one built by analogy with a form of ErBO₃, in space group C2/c.", "The magnetic order is undecided, since the lowest states are too close to rank with confidence.", "The gap depends on the order: in r²SCAN and on the same k-points, another state, with a net moment of 1.0 μB per formula unit, has a gap that is 0.16 eV narrower.", "In its magnetic order, a distortion strains the crystal by up to 1.0% and shifts atoms by up to 0.02 Å, which is averaged out in the structure that is given."]}, "run_times": {"this_property": ["r²SCAN single point, 7 runs (20 atoms, spin-polarised): from 11 s (80 k-points) to 23 s (100 k-points) on 16 vCPUs (AMD EPYC), summing to 1.9 min.", "r²SCAN single point, 4 runs (spin-polarised): from 29 s (10 atoms, 196 k-points) to 57 s (20 atoms, 100 k-points) on 4 vCPUs (AMD EPYC), summing to 2.8 min.", "r²SCAN single point (20 atoms, 100 k-points, spin-polarised): 36 s on 16 vCPUs (AMD EPYC).", "UppASD, classical Heisenberg Monte Carlo temperature scan with the model's ground state (4 spins and 24 couplings per cell, supercells of some thousands of spins): 28 s on 16 vCPUs (AMD EPYC).", "Together these used 59 vCPU-minutes."]}}